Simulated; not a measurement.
{"formula": "NiPtTe4", "space_group": "P2/m", "property": "optical response and colour of a metal", "method": {"name": "r²SCAN+rVV10", "program": "dft", "known_error": "In our tests on 21 metals, its reflectance near 633 nm missed the measured one by 4 percentage points in the median, but by 19 to 28 in copper, TiN and AuAl₂, and in an earlier test by 38 in VN."}, "notes": ["The spectrum is that of independent particles, without local fields or spin–orbit coupling. The free electrons' damping isn't calculated, but taken as 0.1 eV. The transitions between bands are smeared by 0.1 eV, and their lifetimes, which would smooth peaks and dips, are left out.", "A reflectance is a flat surface's at normal incidence, and the colour is that of its mirror reflection in daylight. They and ε are means over polarisations. The film is free-standing and has that mean ε, and the sunlight is AM1.5G. The sphere is far smaller than the wavelength, and a value for a range is a mean over photon energy.", "Local fields would change ε most for light polarised perpendicular to its layers.", "The lowest plasmon is taken as the first energy at which ε₁ rises through zero with an ε₂ under 2, or under 5 if that zero is sharp. The strongest peak of energy loss can lie far higher. Over 8 eV ε₁ often grazes zero, so the plasmon can be many eV wide, and another zero could have counted. Its energy hasn't been tested against measurement."], "values": {"unscreened_plasma_energy_of_free_electrons_eV": 4.07, "least_unscreened_plasma_energy_over_polarisations_eV": 3.86, "polarisation_of_plasmon_and_onset": "none, as they are those of the mean ε", "lowest_plasmon_eV": 18.69, "interband_onset_eV": null, "reflectance_percent": {"450 nm": 59, "550 nm": 65, "633 nm": 68, "650 nm": 67}, "permittivity_at_633_nm": {"ε1": -12, "ε2": 27}, "interband_ε2": {"0.5 eV": 72, "0.75 eV": 44, "1 eV": 39, "1.25 eV": 37, "1.5 eV": 33, "2 eV": 25, "3 eV": 9.7, "5 eV": 5.9}, "plasmonic_quality_−ε1/ε2_at_633_nm": 0.44, "colour_CIELAB": {"L*": 85, "a*": 0, "b*": 5, "C*": 5}, "sunlight_absorbed_by_an_opaque_piece_percent": 35, "daylight_through_a_10_nm_film_percent": 21, "width_of_hyperbolic_range_eV": 0.0, "absorption_of_a_small_sphere_in_water_um2_per_um3": {"400 to 700 nm": 17, "700 to 1350 nm": 4.0}, "mean_interband_ε2_from_800_to_2500_nm": 42}, "structure": {"cell": {"a": 5.285, "b": 3.946, "c": 6.851, "beta": 90.54}, "sites": [["Ni", "1a", 0, 0, 0], ["Pt", "1f", 0, 0.5, 0.5], ["Te", "2m", 0.2602, 0, 0.3276], ["Te", "2n", 0.2453, 0.5, 0.8448]], "relaxed_in": "r²SCAN+rVV10", "starting_structure": "a calculated one from the Alexandria database"}, "ground_state": {"method": "r²SCAN+rVV10", "program": "dft", "energy_above_hull_meV_per_atom": 10, "magnetic_order": "none"}, "notes_on_the_results": {"notes": ["The free electrons' plasma energy is 4.07 eV (4.2 at 39° from a, 4.2 along b and 3.9 at 39° from c). With the transitions between bands, the lowest plasmon lies at 18.69 eV, where the mean ε₁ rises through zero and ε₂, with the free electrons' part, is 0.53.", "The mean ε₂ of the transitions between bands is already over 1 at 0.3 eV, the lowest energy that is looked at, so no onset is given. A clear window, in which it stays under 1 just above the plasmon, is looked for only where the plasmon lies under 5 eV.", "At 633 nm, depending on the polarisation, the reflectance runs from 64 to 71%, a contrast of 7 points.", "The absorption of a small sphere of it in water has no strong, clear peak between 0.5 and 5 eV, but rises to 74 μm² per μm³ by 5 eV. The sphere's plasmon needs ε₁ near −3.5 and a small ε₂.", "From 4.80 eV to 6.17 eV, ε₁ is negative for one polarisation and positive for another, and that is the widest of several such stretches. But to count as hyperbolic it has to be larger in size than ε₂ in both, and no such range is 0.05 eV wide. Within that stretch it comes nearest at 5.52 eV, where ε is −0.89 + 5.6i nearly perpendicular to the bc plane and 0.46 + 6.0i along b."]}, "run_times": {"this_property": ["r²SCAN+rVV10 single point with independent-particle optics (6 atoms, 420 k-points, 210-point k-mesh for the optics, 103 bands, k·p interpolation between the k-points): 83 s on 4 vCPUs (AMD EPYC)."]}}